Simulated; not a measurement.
{"series": "Adatoms on two layers of pseudomorphic Ag on Mo(110)", "what_changes": "the adatom", "about": "These values are gathered from the members' own records, and the series may have further members that aren't given here. A pair of members is compared in the methods that have both. The methods disagree on it if two put it in opposite orders, each by more than any stated margin, and it's otherwise too close to tell if one is within that margin. Signs are counted likewise. A percentage is null where the mean size is within the margin. Agreement between methods doesn't show that they're right.", "quantities": [{"quantity": "barrier for exchange with a surface atom, in eV", "methods_and_checks": ["Plane-wave PAW in the DFT code. Sites and paths were searched on a learned potential that was corrected to each member's first method, and were converged in every semilocal one, while any hybrid's values are single points. In an exchange the adatom takes a surface atom's place, and that atom becomes the adatom. On flat faces, mostly of metals, r²SCAN+rVV10's barriers have a median error of 26% against 87 measurements, which misses our mark of 20%. No strained, capped, alloyed or partly covered metal was among them."], "members": [{"member": "Co", "note": "Its own record lists a doubt. In RPBE its slab has a lower, reconstructed top layer, from which any adsorption energy counts.", "r²SCAN+rVV10": 0.762, "PBEsol": 0.813, "RPBE": 0.368}, {"member": "Cu", "note": "Its own record lists a doubt. In RPBE its slab has a lower, reconstructed top layer, from which any adsorption energy counts.", "r²SCAN+rVV10": 0.744, "PBEsol": 0.811, "RPBE": 0.391}, {"member": "Mo", "note": "Its own record lists a doubt. In RPBE its slab has a lower, reconstructed top layer, from which any adsorption energy counts.", "r²SCAN+rVV10": 0.823, "PBEsol": 0.828, "RPBE": 0.385}, {"member": "Ru", "r²SCAN+rVV10": 0.736, "PBEsol": 0.813}, {"member": "Ag", "note": "Its own record lists a doubt. In RPBE its slab has a lower, reconstructed top layer, from which any adsorption energy counts.", "r²SCAN+rVV10": 0.837, "PBEsol": 0.9, "RPBE": 0.486}], "agreement": {"margin": 0.02, "all methods": {"on_each_member's_sign": {"agree": 5, "disagree": 0}, "on_each_pair's_order": {"agree": 3, "disagree": 0, "too_close_to_tell": 7}}, "PBEsol against r²SCAN+rVV10": {"on_each_member's_sign": {"agree": 5, "disagree": 0}, "on_each_pair's_order": {"agree": 3, "disagree": 0, "too_close_to_tell": 7}, "mean_difference": 0.0526, "mean_absolute_difference_as_percent_of_the_mean_size": 6.7, "mean_absolute_difference_in_changes_between_members_as_percent_of_their_mean_size": 56.9}, "RPBE against r²SCAN+rVV10": {"on_each_member's_sign": {"agree": 4, "disagree": 0}, "on_each_pair's_order": {"agree": 2, "disagree": 0, "too_close_to_tell": 4}, "mean_difference": -0.384, "mean_absolute_difference_as_percent_of_the_mean_size": 48.5, "mean_absolute_difference_in_changes_between_members_as_percent_of_their_mean_size": 88.8}}}, {"quantity": "adsorption energy, in eV", "methods_and_checks": ["Plane-wave PAW in the DFT code. Sites and paths were searched on a learned potential that was corrected to each member's first method, and were converged in every semilocal one, while any hybrid's values are single points. An adsorption energy is from the clean slab and the free atom, and is negative where the atom binds. Against 26 measured adsorption energies of metal atoms, nearly all on metals, r²SCAN+rVV10's median error is 26% (0.53 eV; always guessing the measured median gives 15%), and it binds too strongly in 21. That misses our mark of 10%."], "members": [{"member": "Co", "note": "Its own record lists a doubt. In RPBE its slab has a lower, reconstructed top layer, from which any adsorption energy counts.", "r²SCAN+rVV10": -2.906, "PBEsol": -3.132, "RPBE": -2.073}, {"member": "Cu", "note": "Its own record lists a doubt. In RPBE its slab has a lower, reconstructed top layer, from which any adsorption energy counts.", "r²SCAN+rVV10": -3.014, "PBEsol": -3.031, "RPBE": -2.104}, {"member": "Mo", "note": "Its own record lists a doubt. In RPBE its slab has a lower, reconstructed top layer, from which any adsorption energy counts.", "r²SCAN+rVV10": -2.146, "PBEsol": -2.52, "RPBE": -1.604}, {"member": "Ru", "r²SCAN+rVV10": -2.947, "PBEsol": -3.511}, {"member": "Ag", "note": "Its own record lists a doubt. In RPBE its slab has a lower, reconstructed top layer, from which any adsorption energy counts.", "r²SCAN+rVV10": -2.602, "PBEsol": -2.552, "RPBE": -1.658}, {"member": "W", "note": "Its own record lists a doubt, and the adatom is only metastable on the surface. In RPBE its slab has a lower, reconstructed top layer, from which any adsorption energy counts.", "r²SCAN+rVV10": -2.663, "PBEsol": -3.164, "RPBE": -2.086}], "agreement": {"margin": 0.02, "all methods": {"on_each_member's_sign": {"agree": 6, "disagree": 0}, "on_each_pair's_order": {"agree": 11, "disagree": 4}}, "PBEsol against r²SCAN+rVV10": {"on_each_member's_sign": {"agree": 6, "disagree": 0}, "on_each_pair's_order": {"agree": 11, "disagree": 4}, "mean_difference": -0.272, "mean_absolute_difference_as_percent_of_the_mean_size": 10.6, "mean_absolute_difference_in_changes_between_members_as_percent_of_their_mean_size": 83.1}, "RPBE against r²SCAN+rVV10": {"on_each_member's_sign": {"agree": 5, "disagree": 0}, "on_each_pair's_order": {"agree": 8, "disagree": 0, "too_close_to_tell": 2}, "mean_difference": 0.761, "mean_absolute_difference_as_percent_of_the_mean_size": 28.5, "mean_absolute_difference_in_changes_between_members_as_percent_of_their_mean_size": 55.7}}}, {"quantity": "barrier for hopping, in the easiest direction, in eV", "methods_and_checks": ["Plane-wave PAW in the DFT code. Sites and paths were searched on a learned potential that was corrected to each member's first method, and were converged in every semilocal one, while any hybrid's values are single points. A barrier for hopping is the highest saddle on the lowest route that was found from the adatom's lowest site to a copy of it, less that site's energy. On flat faces, mostly of metals, r²SCAN+rVV10's barriers have a median error of 26% against 87 measurements, which misses our mark of 20%. No strained, capped, alloyed or partly covered metal was among them."], "members": [{"member": "Mo", "note": "Its own record lists a doubt. In RPBE its slab has a lower, reconstructed top layer, from which any adsorption energy counts.", "r²SCAN+rVV10": 0.245, "PBEsol": 0.326}, {"member": "Ru", "r²SCAN+rVV10": 0.346, "PBEsol": 0.527}], "agreement": {"margin": 0.02, "PBEsol against r²SCAN+rVV10": {"on_each_member's_sign": {"agree": 2, "disagree": 0}, "on_each_pair's_order": {"agree": 1, "disagree": 0}, "mean_difference": 0.131, "mean_absolute_difference_as_percent_of_the_mean_size": 44.3, "mean_absolute_difference_in_changes_between_members_as_percent_of_their_mean_size": 99.0}}}]}